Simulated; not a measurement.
{"formula": "MoRhPd", "space_group": "I4mm", "property": "plasma frequency and Fermi velocity", "method": {"name": "r²SCAN", "program": "The DFT code and BoltzTraP2 26.3.1", "known_error": "In our tests on 28 metals, its plasma frequencies missed the measured ones by 13% in the median and were mostly too high, most of all in the magnets Fe and FeSn, at 1.7 and 2.6 times the measured."}, "notes": ["BoltzTraP2 interpolated the bands from 387 irreducible k-points. The sums over the Fermi surface are at 300 K, without spin–orbit coupling. The plasma frequency is Drude's, unscreened. All electrons are taken to have one mean free path λ, which isn't calculated. Correlations that make electrons heavier are left out."], "values": {"plasma_frequency_eV": 6.38, "rms_fermi_velocity_1e5_m_per_s": 5.0, "resistivity_times_mean_free_path_1e-16_ohm_m2": 6.84, "lowest_plasma_frequency_eV": 4.46, "highest_plasma_frequency_eV": 7.15, "resistivity_times_mean_free_path_along_best_axis_1e-16_ohm_m2": 5.52, "resistivity_times_mean_free_path_along_worst_axis_1e-16_ohm_m2": 13.1}, "structure": {"cell": {"a": 2.742, "c": 11.681}, "sites": [["Mo", "2a", 0, 0, 0], ["Rh", "2a", 0, 0, 0.345], ["Pd", "2a", 0, 0, 0.669]], "relaxed_in": "r²SCAN", "starting_structure": "a calculated one from the Alexandria database"}, "ground_state": {"method": "r²SCAN", "program": "dft", "energy_above_hull_meV_per_atom": 63, "magnetic_order": "none"}, "notes_on_the_results": {"notes": ["The plasma frequency is 7.15 eV in the ab plane and 4.46 along c, with a root mean square of 6.38. On their own k-mesh, these sums have 0.91 states per eV and atom at the Fermi level.", "The resistivity times λ is 5.52 × 10⁻¹⁶ Ω m² in the ab plane and 13.1 along c, with a harmonic mean of 6.84."]}, "run_times": {"this_property": ["r²SCAN single point with band energies, 3 runs (3 atoms, 1,125 k-points): from 12 s (bands at 157 k-points) to 14 s (bands at 387 k-points) on 4 vCPUs (AMD EPYC), summing to 39 s.", "BoltzTraP2, band interpolation and Boltzmann transport, 2 runs (3 atoms, 7 bands): 13 s (387 irreducible k-points) and 16 s (157 irreducible k-points) on 4 vCPUs (Intel Xeon).", "Together these used 4.5 vCPU-minutes."]}}